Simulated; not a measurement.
{"formula": "TbPO4", "space_group": "I4_1/amd", "property": "relaxed structure and ground state", "method": {"name": "LAK", "program": "VASP 6.6.1", "in_general": "The crystal is relaxed with density functional theory in VASP, a plane-wave PAW code, using LAK, a meta-GGA functional, with spin. DFT starts from a learned potential's guess (PET-MAD or PET-OMat) where that lies near the starting structure, and from the starting structure too where the guess goes far. A few collinear magnetic orders are tried wherever a moment survives, and the relaxation keeps the starting symmetry unless such an order lowers it. All this is at 0 K, for perfectly ordered crystals, without zero-point energy, spin–orbit coupling, a Hubbard U or long-range dispersion forces. VASP gives the energies, forces and stresses, and our own optimiser moves the atoms and the cell, with the stress corrected for the finite cutoff.", "caveats": ["Holding 4f in the core can leave false steps in formation energy against La and Lu, which keep it in the valence. We haven't measured them in LAK. A frozen 4f shell overstates the lanthanides' contraction. In our r²SCAN tests against measured cells, insulators' volumes were typically 2% too large with Pr or Nd and 1 to 2% too small with Dy to Tm, against 0.5% too large with Y, La or Lu.", "Tb's filled 4f level can really lie above the anions' bands, and narrow the gap greatly. Tb₂O₃'s measured optical gap is 3.8 eV (quoted by Gillen et al., arXiv:1208.0503), while in our test HSE06 gave 5.1 with that shell frozen.", "Our PAW files hold the 4f electrons of Tb in the core, as those of a trivalent ion, so its 4f moments and levels are left out unless a method treats that shell by name."]}, "notes": ["Tb is calculated as trivalent, with its 4f electrons held in the core, so their moment and levels are left out.", "Holding 4f in the core can leave false steps in formation energy against La and Lu, which keep it in the valence. We haven't measured them in LAK. A frozen 4f shell overstates the lanthanides' contraction. In our r²SCAN tests against measured cells, insulators' volumes were typically 2% too large with Pr or Nd and 1 to 2% too small with Dy to Tm, against 0.5% too large with Y, La or Lu. Tb's filled 4f level can really lie above the anions' bands, and narrow the gap greatly. Tb₂O₃'s measured optical gap is 3.8 eV (quoted by Gillen et al., arXiv:1208.0503), while in our test HSE06 gave 5.1 with that shell frozen."], "structure": {"origin_choice": 2, "cell": {"a": 6.948, "c": 6.082}, "sites": [["Tb", "4a", 0, 0.75, 0.125], ["P", "4b", 0, 0.25, 0.375], ["O", "16h", 0, 0.0764, 0.2175]], "relaxed_in": "LAK", "starting_structure": "a measured one from the Crystallography Open Database", "before_relaxation": {"space_group": "I4_1/amd", "origin_choice": 2, "cell": {"a": 6.931, "c": 6.061}, "sites": [["Tb", "4a", 0, 0.75, 0.125], ["P", "4b", 0, 0.25, 0.375], ["O", "16h", 0, 0.0764, 0.2175]]}}, "values": {"volume_Å3_per_atom": 12.23, "density_g_per_cm3": 5.74, "formation_energy_eV_per_atom": -3.318, "band_gap_eV": 6.64, "least_direct_gap_eV": 6.77, "magnetic_order_without_4f_moments": "none"}, "measured": ["Measured at an unlisted temperature: a = 6.931 Å and c = 6.061 Å (Ni et al., American Mineralogist 80, 21, 1995; COD 9001655). The relaxed volume is 0.8% larger. In the measured cell, the relaxed fractional coordinates put every atom within 0.01 Å of its measured place."], "notes_on_the_results": {"notes": ["Relaxed TbPO₄: space group I4_1/amd, 12 atoms in the primitive cell, 12.23 Å³ per atom, 5.74 g/cm³", "Neighbours: Tb has 8 O (4 at 2.34 and 4 at 2.41 Å) [distorted TbO₈ triangular dodecahedron]. P has 4 O at 1.54 Å. O has 1 P at 1.54 Å and 2 Tb at 2.34 and 2.41 Å. The shortest Tb–Tb distance is 3.79 Å.", "Formation energy: −3.318 eV per atom, from hcp Tb (space group P6_3/mmc, with weak ferromagnetic 5d moments in LAK), black P (space group Cmce; measured enthalpies usually start from red P or else from white P, which lies higher) and O₂ molecules.", "Magnetism: no moments survive from a start with parallel spins. Tb's 4f moment is left out, since its 4f electrons are held in the core.", "Band gap (LAK): 6.64 eV, indirect, from Γ to a point near k = (0.33, 0.33, 0). The least direct gap is 6.77 eV, at Γ. Here k is in the reciprocal axes of the conventional cell."]}, "run_times": {"this_calculation": ["VASP, LAK single point, 2 runs (12 atoms): 85 s (5×5×5 k-mesh) and 2.2 min (32 k-points, spin-polarised, light settings) on 4 vCPUs (AMD EPYC).", "The learned potential PET-OMat, finite-difference Hessian to precondition DFT's relaxation (12 atoms): 11 s on 4 vCPUs (Intel Xeon).", "VASP, LAK relaxation (12 atoms, 32 k-points, 4 steps): 4.0 min on 4 vCPUs (AMD EPYC).", "VASP, LAK single point with band energies (12 atoms, 4×4×4 k-mesh, bands at 87 k-points): 7.2 min on 4 vCPUs (AMD EPYC).", "Together these used 60 vCPU-minutes."]}}